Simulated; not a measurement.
{"formula": "Ti3Nb2C4", "space_group": "C2/m", "property": "phonon spectrum", "method": {"name": "harmonic phonons by finite displacements in r²SCAN", "program": "The DFT code for the forces and phonopy 4.13 for the interpolation, with our own scripts for the force constants and sums", "known_error": "In our tests on crystals that r²SCAN makes metals without moments, the entropy at 298 K was typically 2% from the measured one and at worst 13% too low (13 crystals), the highest optical frequency at Γ, without any longitudinal shift, typically 4% and at worst 14% (14), and the zone's boundary wasn't tested."}, "notes": ["The force constants are from frozen waves at 14 distinct wavevectors, on a superlattice that is at least 12 Å across.", "The electrons are smeared by 0.15 eV, which weakens any anomaly that comes from the Fermi surface.", "The sums over the modes are given whether or not the crystal survives to each temperature, and leave out anharmonicity, thermal expansion and the electrons' part.", "The k-points can move a metal's low modes far: in our tests a denser mesh raised one by half in one metal, and made a large imaginary one real in another.", "An instability that the Fermi surface causes between the calculated wavevectors could be missed, as could a weak one to a uniform strain.", "The Debye temperature is that of a Debye spectrum with the same mean frequency, and can lie far from the usual one, which rests on the sound waves.", "The dispersion's lines are in the reciprocal axes of the conventional cell, and run from Γ up to the wave that doubles the primitive cell. A point with * is interpolated, which is least sure for the lowest branches, and can make a real mode imaginary.", "Wavevectors q are in the reciprocal axes of the conventional cell."], "values": {"has_imaginary_modes": false, "highest_frequency_cm-1": 705, "optical_frequencies_at_gamma_cm-1": [172, 192, 210, 221, 244, 261, 266, 269, 298, 347, 360, 390, 525, 559, 568, 568, 585, 591, 613, 623, 623, 627, 655, 705], "frequencies_at_zone_boundary_cm-1": {"q = (0, 0, 1/2)": [103, 116, 122, 124, 177, 191, 213, 241, 259, 266, 271, 300, 337, 366, 392, 513, 558, 567, 582, 593, 602, 606, 610, 613, 626, 666, 698], "q = (1, 0, 0)": [113, 136, 169, 178, 184, 195, 238, 241, 242, 263, 281, 283, 312, 344, 382, 511, 566, 568, 573, 576, 580, 616, 617, 620, 635, 652, 668], "q = (1, 0, 1/2)": [123, 130, 156, 183, 184, 192, 211, 242, 265, 273, 274, 274, 306, 343, 394, 512, 554, 559, 570, 570, 583, 603, 616, 622, 644, 661, 684], "q = (1/2, 1/2, 1/2)": [184, 193, 201, 212, 232, 247, 259, 281, 284, 297, 309, 335, 346, 349, 376, 551, 553, 569, 575, 595, 610, 625, 627, 635, 649, 658, 689], "q = (1/2, 1/2, 0)": [185, 189, 204, 205, 243, 248, 263, 279, 281, 298, 307, 343, 347, 349, 375, 549, 551, 573, 578, 598, 607, 620, 624, 647, 655, 657, 686]}, "dispersion_cm-1": {"(ζ, 0, 0)": {"ζ = 0": [0, 0, 0, 172, 192, 210, 221, 244, 261, 266, 269, 298, 347, 360, 390, 525, 559, 568, 568, 585, 591, 613, 623, 623, 627, 655, 705], "ζ = 1/2": [84, 90, 142, 177, 181, 202, 217, 246, 248, 257, 277, 292, 334, 361, 382, 517, 557, 567, 571, 587, 589, 609, 613, 624, 634, 655, 689], "ζ = 1": [113, 136, 169, 178, 184, 195, 238, 241, 242, 263, 281, 283, 312, 344, 382, 511, 566, 568, 573, 576, 580, 616, 617, 620, 635, 652, 668]}, "(0, ζ, 0)": {"ζ = 0": [0, 0, 0, 172, 192, 210, 221, 244, 261, 266, 269, 298, 347, 360, 390, 525, 559, 568, 568, 585, 591, 613, 623, 623, 627, 655, 705], "ζ = 1/2": [182, 188, 203, 206, 239, 242, 263, 278, 281, 300, 312, 334, 341, 360, 374, 549, 552, 575, 577, 596, 608, 619, 626, 633, 653, 674, 680], "ζ = 1": [113, 136, 169, 178, 184, 195, 238, 241, 242, 263, 281, 283, 312, 344, 382, 511, 566, 568, 573, 576, 580, 616, 617, 620, 635, 652, 668]}, "(0, 0, ζ)": {"ζ = 0": [0, 0, 0, 172, 192, 210, 221, 244, 261, 266, 269, 298, 347, 360, 390, 525, 559, 568, 568, 585, 591, 613, 623, 623, 627, 655, 705], "ζ = 1/4*": [61, 62, 105, 154, 168, 213, 216, 249, 258, 265, 269, 299, 341, 364, 391, 519, 555, 568, 578, 592, 592, 612, 613, 623, 624, 662, 701], "ζ = 1/2": [103, 116, 122, 124, 177, 191, 213, 241, 259, 266, 271, 300, 337, 366, 392, 513, 558, 567, 582, 593, 602, 606, 610, 613, 626, 666, 698]}}, "density_of_states": {"bin_width_cm-1": 40, "percent_of_modes": [0, 0, 1, 4, 9, 8, 12, 8, 9, 4, 0, 0, 1, 7, 13, 14, 8, 2]}, "mean_frequency_cm-1": 411, "mean_frequency_by_element_cm-1": {"Ti": 298, "Nb": 216, "C": 592}, "debye_temperature_of_the_mean_frequency_K": 788, "widest_gap_cm-1": 114, "branch_groups": [{"branches": 15, "range_cm-1": [0, 394], "kinetic_energy_percent": {"Ti": 58, "Nb": 39}}, {"branches": 12, "range_cm-1": [508, 705], "kinetic_energy_percent": {"C": 96}}], "zero_point_energy_meV_per_atom": 76.4, "vibrational_free_energy_meV_per_atom": {"50 K": 76, "100 K": 76, "200 K": 70, "298 K": 58, "600 K": -14, "1000 K": -163}, "vibrational_entropy_J_per_K_mol_atoms": {"50 K": 0.4, "100 K": 2.4, "200 K": 8.8, "298 K": 15.1, "600 K": 29.5, "1000 K": 41.5}, "isochoric_heat_capacity_J_per_K_mol_atoms": {"50 K": 1.2, "100 K": 5.6, "200 K": 13.3, "298 K": 17.8, "600 K": 22.7, "1000 K": 24.1}, "isochoric_specific_heat_at_298_K_J_per_g_K": 0.426, "mean_on_site_force_constant_N_per_m": {"Ti": 269, "Nb": 295, "C": 253}, "rms_displacement_along_one_axis_at_298_K_Å": {"Ti": 0.052, "Nb": 0.05, "C": 0.059}, "rms_displacement_along_one_axis_at_0_K_Å": {"Ti": 0.036, "Nb": 0.031, "C": 0.05}, "rms_displacement_by_axis_at_298_K_Å": {"Ti": {"a": 0.051, "b": 0.053, "c": 0.051}, "Nb": {"a": 0.052, "b": 0.05, "c": 0.051}, "C": {"a": 0.06, "b": 0.058, "c": 0.06}}}, "structure": {"cell": {"a": 10.224, "b": 3.111, "c": 7.549, "beta": 119.14}, "sites": [["Ti", "2a", 0, 0, 0], ["Ti", "4i", 0.2068, 0, 0.8134], ["Nb", "4i", 0.3963, 0, 0.6116], ["C", "4i", 0.2, 0, 0.2977], ["C", "4i", 0.398, 0, 0.1004]], "relaxed_in": "r²SCAN", "starting_structure": "a calculated one from the Alexandria database"}, "ground_state": {"method": "r²SCAN", "program": "dft", "energy_above_hull_meV_per_atom": 4, "magnetic_order": "none"}, "notes_on_the_results": {"notes": ["The zone's boundary is listed only where a wave doubles the cell. The softest mode there has 52% of its kinetic energy on Ti, 35% on Nb and 12% on C, and moves the atoms mostly along a. Ti moves furthest."]}, "run_times": {"this_property": ["r²SCAN single point, 169 runs: from 19 s (9 atoms, 1,024 k-points) to 3.9 min (36 atoms, 256 k-points) on 16 vCPUs (Intel Xeon), summing to 5.2 h.", "phonopy, phonon spectrum and thermal properties from given force constants (9 atoms): 2 s on 4 vCPUs (AMD EPYC).", "phonopy, phonon density of states from given force constants (9 atoms): 2 s on 4 vCPUs (AMD EPYC).", "phonopy, phonon dispersion from given force constants (9 atoms): 2 s on 4 vCPUs (AMD EPYC).", "Together these used 83 vCPU-hours."]}}